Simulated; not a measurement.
{"formula": "Hf2Rh3Al9", "space_group": "C2/c", "property": "plasma frequency and Fermi velocity", "method": {"name": "r²SCAN", "program": "The DFT code and BoltzTraP2 26.3.1", "known_error": "In our tests on 28 metals, its plasma frequencies missed the measured ones by 13% in the median and were mostly too high, most of all in the magnets Fe and FeSn, at 1.7 and 2.6 times the measured."}, "notes": ["BoltzTraP2 interpolated the bands from 2769 irreducible k-points. The sums over the Fermi surface are at 300 K, without spin–orbit coupling. The plasma frequency is Drude's, unscreened. All electrons are taken to have one mean free path λ, which isn't calculated. Correlations that make electrons heavier are left out."], "caution": "Some of these results are doubtful; see the notes after them.", "values": {"plasma_frequency_eV": 1.34, "rms_fermi_velocity_1e5_m_per_s": 3.23, "resistivity_times_mean_free_path_1e-16_ohm_m2": 96.6, "lowest_plasma_frequency_eV": 1.13, "highest_plasma_frequency_eV": 1.46, "resistivity_times_mean_free_path_along_best_axis_1e-16_ohm_m2": 82.6, "resistivity_times_mean_free_path_along_worst_axis_1e-16_ohm_m2": 133}, "structure": {"cell": {"a": 12.854, "b": 7.398, "c": 10.084, "beta": 114.98}, "sites": [["Hf", "8f", 0.1697, 0.0837, 0.2498], ["Rh", "4c", 0.25, 0.25, 0], ["Rh", "8f", 0.0868, 0.2399, 0.5001], ["Al", "4e", 0, 0.3631, 0.25], ["Al", "8f", 0.0579, 0.0802, 0.9229], ["Al", "8f", 0.1038, 0.4146, 0.0596], ["Al", "8f", 0.1071, 0.3113, 0.7477], ["Al", "8f", 0.2257, 0.4153, 0.4248]], "relaxed_in": "r²SCAN", "starting_structure": "a calculated one from the Alexandria database"}, "ground_state": {"method": "r²SCAN", "program": "dft", "energy_above_hull_meV_per_atom": 0, "magnetic_order": "none"}, "notes_on_the_results": {"notes": ["The plasma frequency is 1.46 eV at 6° from the normal to the bc plane, 1.39 along b and 1.13 at 6° from c, with a root mean square of 1.34. On their own k-mesh, these sums have 0.10 states per eV and atom at the Fermi level.", "The resistivity times λ is 82.6 × 10⁻¹⁶ Ω m² at 7° from the normal to the bc plane, 87.5 along b and 133 at 7° from c, with a harmonic mean of 96.6.", "In this method it has few carriers, whose number rests on a slight overlap of the bands, so these figures are only rough."]}, "run_times": {"this_property": ["r²SCAN single point with band energies, 13 runs (28 atoms, 108 k-points): from 20 s (bands at 140 k-points) to 2.9 min (bands at 692 k-points) on 16 vCPUs, summing to 17 min.", "BoltzTraP2, band interpolation and Boltzmann transport, 5 runs (28 atoms, 7 bands): from 2 s (58 irreducible k-points) to 33 s (2,769 irreducible k-points) on 4 vCPUs (Intel Xeon), summing to 45 s.", "Together these used 4.6 vCPU-hours."]}}